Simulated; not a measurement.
{"formula": "NpBr3", "space_group": "Cmcm", "property": "refractive index and optical absorption", "method": {"name": "r²SCAN+rVV10 by independent particles, moved to HSE06's gap, without excitons, local fields, phonons or spin–orbit coupling", "program": "dft", "known_error": "We have no test on magnets, and in our tests on 54 other crystals with direct gaps over 1.2 eV, it missed the refractive index measured below the gap by 3% on average."}, "notes": ["Spin–orbit coupling, which is left out, splits a partly filled f shell, and may change the gap and this spectrum markedly.", "The onsets share the error of HSE06's gap. We have no test on such magnets, and in our tests on four magnetic dioxides of actinides HSE06 missed the measured gap by 0.3 eV on average.", "The remaining notes are on the crystal's structure and ground state.", "A partly filled 5f shell has several states in r²SCAN, and a calculation can end in one that is up to 0.1 eV per atom above the lowest, with another gap and another ranking of the magnetic orders.", "The ground state's moments on neptunium are the spins alone, without the orbital moments that spin–orbit coupling brings. The real moments on neptunium, and their order, may be quite different, or they may vanish.", "r²SCAN puts the filled 5f levels of neptunium too high and the empty ones too low, so the real gap may be much wider than r²SCAN's, as it was by 1.5 to 2 eV in our tests of three dioxides.", "With spin–orbit coupling a gap in r²SCAN+rVV10 is usually too narrow, so it needn't be nearer the real one than the gap without.", "r²SCAN+rVV10 can choose the wrong magnetic order, or give one to a crystal that really has none."], "caution": "Some of these results are doubtful; see the notes after them.", "structure": {"cell": {"a": 4.128, "b": 12.625, "c": 9.15}, "sites": [["Np", "4c", 0, 0.2415, 0.25], ["Br", "4c", 0, 0.5786, 0.25], ["Br", "8f", 0, 0.1449, 0.565]], "relaxed_in": "r²SCAN+rVV10", "starting_structure": "a calculated one from the Materials Project"}, "values": {"refractive_index_at_long_wavelengths": 2.07, "electronic_permittivity": 4.3, "refractive_index_at_589_nm": 2.15, "refractive_index_at_589_nm_by_polarisation": {"along a": 2.25, "along b": 2.05, "along c": 2.13}, "birefringence_at_long_wavelengths": 0.146, "birefringence_at_589_nm": 0.191, "abbe_number": 18, "onset_of_direct_absorption_at_1_per_μm_eV": 3.07, "onset_above_band_gap_eV": 0.06, "onset_of_direct_absorption_at_10_per_μm_eV": 3.13, "direct_absorption_at_589_nm_per_μm": 0, "efficiency_of_an_ideal_solar_cell_0.5_μm_thick_by_direct_absorption_percent": 3.7}, "ground_state": {"method": "r²SCAN+rVV10", "program": "dft", "energy_above_hull_meV_per_atom": 8, "magnetic_order": "antiferromagnetic"}, "notes_on_the_results": {"notes": ["Every transition is moved up by 1.31 eV, which makes the least direct gap 3.06 eV, as in HSE06. The band gap in HSE06 is 3.01 eV, and without phonons nothing is absorbed between the two.", "The transition across r²SCAN+rVV10's least direct gap is forbidden or nearly so: its Kane energy 2|p|²/m is under 0.01 eV. The first transition at that point whose mean Kane energy is 1 eV or more lies 2.49 eV higher. But absorption is strong just above that gap, so the transition across the least direct gap doesn't describe the edge.", "Some polarisation reaches 1 per μm at 3.06 eV, and at 3.17 eV all of them do, a spread of 0.11 eV. By axis, it is first reached at 3.06 eV along a, 3.14 eV along b and 3.16 eV along c.", "Up to 10 eV, the mean ε₂, smoothed, has peaks of 1.0 at 3.2 eV, 0.71 at 4.1 eV, 3.1 at 6.0 eV and 6.6 at 8.3 eV.", "Sunlight (AM1.5G) offers 1.8 mA/cm² above the band gap of 3.01 eV, of which a film 500 nm thick on a mirror, with no reflection at its front, absorbs 1.5 by direct transitions. With only the radiative loss of a perfect absorber with that gap, a film's efficiency would be 3.7%.", "In a magnet one shift for all transitions is crude, and those within an ion's own shell, which colour many such crystals, are missing. Its magnetic order, with its orbitals, has less symmetry than the given structure, and so adds to any difference between polarisations. Domains, or warmth, would average that part out. Local fields would lower the index and the absorption most for light polarised perpendicular to its layers. In our tests on four layered semiconductors, that index less the one within the layers was 0.2 to 0.6 too high, so a large birefringence may be half the real one, and a small one many times too small or of the wrong sign. With Np, spin–orbit coupling could lower the edge by anything from almost nothing to about 1.2 eV, depending on which states form it. If p, d or f levels of Np form a band edge, spin–orbit coupling mixes them, which can brighten a weak or forbidden transition, though not one that parity forbids, and can shrink the spread between polarisations. r²SCAN+rVV10 misplaces the f levels of Np, so the transitions from or to them are unreliable.", "The order of its spins splits polarisations that the given structure makes alike, so the spread of the onsets is unsure, and the birefringence may owe something to that order.", "The remaining notes are on the crystal's structure and ground state.", "The crystal lies 8 meV per atom above another structure of this formula, a measured one (COD 1536873) in space group P6_3/m.", "In its magnetic order, a distortion shifts atoms by up to 0.02 Å, which is averaged out in the structure that is given."]}, "run_times": {"this_property": ["HSE06 single point with band energies, 2 runs (16 atoms, 15 k-points, bands at 7 k-points, spin-polarised): 8.5 to 10 min each on 16 vCPUs (AMD EPYC).", "PBEsol+U single point, 2 runs (16 atoms, 12 k-points, spin-polarised): 27 s to 1.7 min each on 4 vCPUs (AMD EPYC).", "PBEsol+U search for the lowest filling of the orbitals (16 atoms, 12 k-points, spin-polarised, light settings): 3.0 min on 4 vCPUs (AMD EPYC).", "r²SCAN+rVV10 single point with independent-particle optics, 2 runs (16 atoms, 80 k-points, spin-polarised): 67 s (1 k-point for the optics, 79 empty bands) and 34 min (132 empty bands) on 16 vCPUs (AMD EPYC).", "Together these used 15 vCPU-hours."]}}